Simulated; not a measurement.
{"formula": "Sc2GeTe4", "space_group": "C2/m", "property": "orbital make-up of the electronic states", "method": {"name": "r²SCAN+rVV10, with Löwdin's projections of the states", "program": "our DFT code", "known_error": "In our tests on 61 crystals, our DFT code and VASP agreed within 0.05 eV on a centre and 1 point on a share nine times in ten, but another choice of orbitals often changes a share by 10 to 60% of itself, and typically moves a centre by 0.1 eV, or by 0.3 for an early metal's d and 0.7 for a metal's p."}, "notes": ["Our DFT code projects the states on free atoms' orbitals, made orthogonal by Löwdin's method, and our own script averages over energy, so counts and shares are approximate.", "A shell's centre is the mean energy of the middle 80% of its filled states, over all its element's atoms, and its marks are the means around their 10% and 90% points. Its count includes its share of the bonds, so a formally empty shell has one too.", "Energies are from the valence-band top, and states are counted down to −17 eV. A shell may have gaps between its marks, so its centre is a mean and needn't be a level. Weight in a distant band can pull a mark far out, and the centre too.", "The shares of the highest filled and the lowest empty state are means over any states that are degenerate with them. Those within 0.3 eV can differ, since a flatter band nearby can outweigh that state.", "The rest of the states lies in shells that aren't named, such as most elements' outer s, or in no orbital, as between the atoms. Most metals' empty p shells aren't projected on, so their neighbours' counts and shares take in part of that weight.", "The d shell of Sc is wide enough to take in part of the neighbours' states, so its weight in the filled states can be too high.", "These states are calculated without spin–orbit coupling, which would split Te 5p.", "The remaining notes are on the crystal's structure and ground state.", "With spin–orbit coupling a gap in r²SCAN+rVV10 is usually too narrow, so it needn't be nearer the real one than the gap without."], "caution": "The crystal's structure or ground state is in some doubt; see the notes after the results.", "structure": {"cell": {"a": 15.413, "b": 4.14, "c": 7.206, "beta": 116.28}, "sites": [["Sc", "4i", 0.2593, 0, 0.278], ["Ge", "2a", 0, 0, 0], ["Te", "4i", 0.121, 0, 0.4558], ["Te", "4i", 0.3653, 0, 0.0246]], "relaxed_in": "r²SCAN+rVV10", "starting_structure": "a calculated one from the Alexandria database"}, "values": {"filled_shells": {"Sc 3d": {"electrons_per_atom": 1.7, "centre_eV": -2.28, "lower_mark_eV": null, "upper_mark_eV": -1.0}, "Ge 4s": {"electrons_per_atom": 1.9, "centre_eV": -7.13, "lower_mark_eV": -11.4, "upper_mark_eV": -0.9}, "Ge 4p": {"electrons_per_atom": 2.0, "centre_eV": null, "lower_mark_eV": null, "upper_mark_eV": -2.0}, "Te 5s": {"electrons_per_atom": 1.8, "centre_eV": -10.99, "lower_mark_eV": -11.8, "upper_mark_eV": -8.7}, "Te 5p": {"electrons_per_atom": 4.5, "centre_eV": -2.42, "lower_mark_eV": -4.4, "upper_mark_eV": -0.9}}, "shares_within_0.3_eV_of_the_valence_band_top_percent": {"Te 5p": 74, "Ge 4s": 13, "Sc 3d": 8, "Ge 4p": 2, "Te 5s": 1, "the rest": 3}, "shares_within_0.3_eV_of_the_conduction_band_bottom_percent": {"Sc 3d": 70, "Ge 4p": 14, "Te 5p": 9, "Te 5s": 1, "the rest": 5}, "shares_of_the_highest_filled_state_percent": {"Te 5p": 70, "Ge 4s": 14, "Sc 3d": 12, "Te 5s": 1, "the rest": 3}, "shares_of_the_lowest_empty_state_percent": {"Sc 3d": 68, "Ge 4p": 19, "Te 5p": 6, "Te 5s": 1, "the rest": 5}}, "ground_state": {"method": "r²SCAN+rVV10", "program": "our DFT code", "energy_above_hull_meV_per_atom": 52, "magnetic_order": "none"}, "notes_on_the_results": {"notes": ["Part of Ge 4p lies far down, among the s bands, which pull its lower mark down to −10.9 eV, and can pull its centre too, which comes out at −4.27 eV, so neither is given as a value.", "Part of Sc 3d lies far down, among the s bands, which pull its lower mark down to −7.1 eV, so that isn't given as a value.", "The remaining notes are on the crystal's structure and ground state.", "In r²SCAN+rVV10, a gap as narrow as this crystal's is often half the real one, or less."]}, "run_times": {"this_property": ["Our DFT code, r²SCAN+rVV10 single point with density of states (7 atoms, 320 k-points, 1,764-point k-mesh for the density of states): 43 s on 16 vCPUs (AMD EPYC)."]}}